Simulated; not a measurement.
{"step": "RhCl(CO)2* + AlH3* → AlH3Cl* + Rh(CO)2*", "face": "Rh(111)", "about": "Part of a network of reactions for the thermal atomic layer deposition of Rh on itself. The slab was cut from the crystal at rev-vdW-DF2's lattice (a = 3.811 Å), and is 6.6 Å thick, with its lowest 50% of atoms held. In rev-vdW-DF2's tests of this slab with Cl, CO and an adatom, a finer k-mesh than the energies' moved an energy of adsorption by up to 0.01 eV (0.6%), a wider cell (where the site was the same) by 0.04 eV (2.1%), and more held layers by 0.06 eV (3.0%), where the percentages are of those energies' mean size. The clean slab has no moment in rev-vdW-DF2, but r²SCAN+rVV10 has a magnetic state that is 3 meV an atom lower, which isn't used.", "method": "Plane-wave PAW DFT in our DFT code. rev-vdW-DF2 made the structures and vibrations, from starts that learned potentials proposed, and r²SCAN+rVV10, optB88-vdW and RPBE are single points on those structures. optB88-vdW is close kin to rev-vdW-DF2, so their agreement shows little, and RPBE has no dispersion, so it binds large fragments too weakly. A star marks what is adsorbed. Each fragment is alone in its cell on a clean face, where a film that grows is crowded and rough. Energies are electronic, with no zero-point energy unless they say so. The slab is Rh64, with its lowest 32 atoms held, in a cell of 1.01 nm² by 25 Å, with a dipole correction. Its k-mesh is 2×2 shifted for structures and 3×3 shifted for energies, which are extrapolated from a Gaussian smearing of 0.2 eV. Each energy had a search for lower electronic states. rev-vdW-DF2's also tested for a magnet, and the other methods have spin only where it found one. Wavenumbers are with the slab held still, so by the reduced mass the stretch of a bond to one of its atoms is too low, by up to about half where that atom is much the lighter. Reactants and products are each at their lowest found, and apart, from runs that aren't among those timed here. For a metal complex that any cycle doses, a whole silane, H2, O2, O3 and N2O, that is only among the forms in which it lands from the gas. Atoms count as bonded within 1.22 times the sum of their covalent radii plus 0.1 Å, and hollows of different stacking aren't told apart.", "search": "The learned potential PET-MAD began 18 scans and 40 guesses with the bonds half made, and refined the lowest, which it also tried at 24 other places. Another learned potential climbed from 32 copies of the lowest tops. DFT tried 4 of the lowest paths, and a lower one may exist. Moves between sites and conformers are taken to be faster than the step. One calculator jumped between all these structures, which is the likely cause of any warning on its trajectory's energy.", "known_errors": ["Against 15 barriers of small molecules on Ru, Rh, Ir and NiAl, derived from measurements (three are those of functionals that match molecular beams, one of them RPBE), the mean absolute error was 0.41 eV (46% of the mean size) in rev-vdW-DF2, 0.50 (55%) in r²SCAN+rVV10, 0.35 (39%) in optB88-vdW and 0.16 (18%) in RPBE. On average rev-vdW-DF2 put the 7 from the gas 0.56 eV (77%) too low, the 5 splittings on the surface 0.29 eV (31%) too low and the 3 recombinations 0.28 eV (22%) too high. In rev-vdW-DF2, 29 differences between them of over 0.2 eV (0.87 on average) were 58% off, and 86% had the right sign. So rev-vdW-DF2 missed our pass mark (0.2 eV and 25%, with differences under 50% off and 85% right in sign). RPBE met it. Trends between faces are barely tested. No measured case had a halogen, a precursor or a large ligand, or was on Mo or a silicide.", "In all 26 whole reactions that were checked against tabulated enthalpies (of metal halides, carbonyls and RuO₄), all four methods put the way from the gaseous precursor to the film too far uphill, by a mean 1.6 to 1.9 eV a molecule (47% to 57% of the mean size). Their spread doesn't show this error, and how it's shared among the steps is unknown.", "A random 162 steps were searched again on PET-MAD alone, about three times as hard and from another seed. In rev-vdW-DF2 its top was over 0.1 eV lower (about 14% of a typical barrier) in 24, and that much higher in 11. Only 10 of the lower ones were converged saddles that lead to the products, and those were at most 0.5 eV lower.", "As a test of the program alone, VASP made r²SCAN+rVV10 single points on the same structures for 1099 steps of smaller fragments without spin. Its barriers differed from our DFT code's by a mean 0.004 eV (0.6% of their mean size), and by at most 0.03."], "outcome": "The top is a saddle that was converged on DFT's forces, with a negative curvature along its mode. DFT relaxations from its two sides gave the structures before and after it. Those could stop at 0.05 eV/Å, so either may be a shelf and no true minimum.", "top_above_the_reactants_eV": {"rev-vdW-DF2": 0.55, "r²SCAN+rVV10": 0.54, "optB88-vdW": 0.63, "RPBE": 0.9, "range": "0.36 eV, 55% of their mean size (0.09 eV without RPBE)"}, "reaction_energy_eV": {"rev-vdW-DF2": -0.82, "r²SCAN+rVV10": -0.93, "optB88-vdW": -0.75, "RPBE": -1.01, "range": "0.26 eV, 30% of their mean size (0.18 eV without RPBE)", "signs": "agree"}, "rates": {"about": "By transition-state theory, at kT/h over the highest in free energy of the top and the two sides, with no tunnelling, diffusion or count of equivalent paths. Where two fragments meet, a constant is per site, and is to be multiplied by both coverages. The adsorbate's atoms vibrate harmonically on a rigid slab, with imaginary modes and those under 50 cm⁻¹ raised to that, which understates the entropy of what is loosely bound.", "°C": [200, 300, 400], "forward": {"rev-vdW-DF2_zero_point_change_to_the_top_eV": -0.03, "rev-vdW-DF2_prefactor_over_the_top_at_300_°C_per_s": "7.3e+11", "log10_rate_constant_per_s": {"rev-vdW-DF2": [6.4, 7.3, 8.0], "r²SCAN+rVV10": [6.5, 7.4, 8.1], "optB88-vdW": [5.6, 6.6, 7.4], "RPBE": [2.7, 4.2, 5.4], "range": [3.8, 3.2, 2.7], "range_without_RPBE": [0.9, 0.8, 0.7]}}, "backward": {"rev-vdW-DF2_zero_point_change_to_the_top_eV": -0.02, "rev-vdW-DF2_prefactor_over_the_top_at_300_°C_per_s": "8.3e+11", "log10_rate_constant_per_s": {"rev-vdW-DF2": [-2.5, 0.0, 1.8], "r²SCAN+rVV10": [-3.5, -0.8, 1.1], "optB88-vdW": [-2.5, 0.0, 1.8], "RPBE": [-8.2, -4.7, -2.2], "range": [5.7, 4.7, 4.0], "range_without_RPBE": [1.0, 0.8, 0.7]}}}, "in_rev-vdW-DF2": {"apart": {"RhCl(CO)2*": "Rh to 3 Rh; C to 1 Rh (×2); Cl to 2 Rh", "AlH3*": "Al to 3 Rh; H to 1 Rh (×2)", "AlH3Cl*": "Al to 3 Rh; H to 1 Rh (×3)", "Rh(CO)2*": "Rh to 3 Rh; C to 1 Rh; C to 3 Rh"}, "along_the_path": {"before": {"eV_against_the_top_on_the_structures_mesh": -0.02, "parting_Rh1–Cl6_Å": 2.51, "forming_Cl6–Al7_Å": 3.46, "bonded": "Rh to 3 Rh; C to 3 Rh; C to 1 Rh; Cl to 1 Rh; Al to 3 Rh; H to 1 Rh (×3)"}, "top": {"eV_against_the_top_on_the_structures_mesh": 0.0, "parting_Rh1–Cl6_Å": 2.73, "forming_Cl6–Al7_Å": 3.1, "bonded": "Rh to 3 Rh; C to 3 Rh; C to 1 Rh; Cl to 1 Rh; Al to 3 Rh; H to 1 Rh (×3)"}, "after": {"eV_against_the_top_on_the_structures_mesh": -1.3, "parting_Rh1–Cl6_Å": 6.35, "forming_Cl6–Al7_Å": 2.1, "bonded": "Rh to 3 Rh; C to 3 Rh; C to 1 Rh; Al to 3 Rh; H to 1 Rh (×3)"}}, "at_the_top": {"bonds_to_the_slab_Å": {"Rh1–Rh(s)": [2.51, 2.63, 2.75], "C2–Rh(s)": [2.02, 2.04, 2.12], "C4–Rh(s)": [2.02], "Cl6–Rh(s)": [2.41], "Al7–Rh(s)": [2.38, 2.39, 2.5], "H8–Rh(s)": [1.69], "H9–Rh(s)": [1.66], "H10–Rh(s)": [1.67]}, "own_bonds_Å": {"Rh1–O3": 2.23, "C2–O3": 1.23, "Rh1–C4": 1.92, "C4–O5": 1.19, "Rh1–Cl6": 2.73, "Al7–H8": 1.83, "Al7–H9": 1.88, "Al7–H10": 1.87}, "bader_charge_e": 0.02, "bader_charges_e": {"Rh1": 0.4, "C2": 0.59, "O3": -1.08, "C4": 0.81, "O5": -1.09, "Cl6": -0.49, "Al7": 1.89}, "work_function_eV": {"clean": 5.43, "with_it": 5.27}, "d_band_centre_of_the_bonded_atoms_when_clean_eV": -1.77, "largest_move_of_a_slab_atom_Å": 0.13, "wavenumbers_cm-1": "79i 50 66 77 103 149 176 182 201 204 222 255 293 332 340 364 367 389 402 424 435 505 667 713 852 1453 1490 1588 1620 1767", "structure_Å": "Rh1 0.00 0.00 2.14; C2 2.50 -0.26 1.40; O3 2.17 -0.25 2.58; C4 -1.92 0.09 2.06; O5 -2.80 -0.02 2.84; Cl6 0.05 2.71 2.46; Al7 -0.16 5.74 1.87; H8 -0.10 7.57 1.82; H9 1.65 5.24 1.67; H10 -1.94 5.19 1.71; Rh(s) -0.20 -1.82 0.09; Rh(s) -1.60 0.52 0.11; Rh(s) 1.15 0.53 -0.02; Rh(s) 2.50 -1.82 0.08; Rh(s) 3.86 0.52 0.12; Rh(s) -0.18 2.85 0.07; Rh(s) -1.63 5.16 0.07; Rh(s) -0.15 7.54 0.13; Rh(s) 1.27 5.15 0.06"}}, "notes_on_the_results": {"doubts": ["Rh(CO)2* has a ligand that touches its Rh only by another atom than the usual C, which is 2.59 Å away."]}, "run_times": ["a search for a fragment's poses with the learned potential PET-MAD (70 atoms): 605 s on 16 vCPUs (AMD EPYC).", "a search for a step's saddles with the learned potential PET-MAD (74 atoms): 718 s on 16 vCPUs (AMD EPYC).", "rev-vdW-DF2 search for a saddle and its ends in our DFT code, with the learned potential PET-MAD choosing the steps, 2 runs (74 atoms): 496 to 3,166 s each on 16 vCPUs (AMD EPYC, Intel Xeon).", "rev-vdW-DF2 relaxation of a slab in our DFT code (64 atoms): 27 s on 16 vCPUs (AMD EPYC).", "rev-vdW-DF2 single point on a slab in our DFT code, with a search for lower electronic states, 3 runs (64 to 74 atoms): 18 to 305 s each on 16 vCPUs (AMD EPYC).", "r²SCAN+rVV10 single point on a slab in our DFT code, with a search for lower electronic states, 2 runs (64 to 74 atoms): 101 to 240 s each on 16 vCPUs (AMD EPYC, Intel Xeon).", "optB88-vdW single point on a slab in our DFT code, with a search for lower electronic states, 2 runs (64 to 74 atoms): 40 to 55 s each on 16 vCPUs (AMD EPYC).", "RPBE single point on a slab in our DFT code, with a search for lower electronic states, 2 runs (64 to 74 atoms): 29 to 70 s each on 16 vCPUs (AMD EPYC).", "searches for saddles and their ends with a learned potential, and not DFT (74 atoms): 41 s on one shared H100.", "rev-vdW-DF2 force constants of an adsorbate by finite differences in our DFT code, 2 runs (74 atoms): 641 to 698 s each on 16 vCPUs (AMD EPYC, Intel Xeon)."]}